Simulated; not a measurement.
{"subject": "InGaZnO₄ with Zr on 11.1% of the Zn sites (1.4×10²¹ cm⁻³)", "series": ["Dopants on 11.1% of the Zn sites of InGaZnO₄ (1.4×10²¹ cm⁻³)", "Zr on Zn in InGaZnO₄"], "host": {"name": "InGaZnO₄", "space_group": "R3m", "conventional_vectors_ang": {"a": [-1.655, 2.867, 0.0], "b": [3.311, 0.0, 0.0], "c": [0.0, 0.0, -25.765]}, "about": "Its lattice was relaxed beforehand in our DFT code, with r²SCAN. It's a crystal with its Ga and Zn in separate layers. Real IGZO has those mixed, and in transistors is mostly amorphous.", "conduction_edge_at": "Γ", "valence_edge_at": "0.33 of the way from Γ to Z"}, "cell": {"about": "One neutral dopant in a periodic cell with the undoped lattice, so the dopants form an ordered array, all of them substitutional, with no pairs, clusters or compensating defects. It doesn't show whether so much can be dissolved, or how much of it would be active in a real sample. In particular, one neutral dopant can't form a negative DX centre by taking another's electron.", "formula": "Zn8In9Ga9O36Zr", "nearest_dopants_apart_ang": 9.9, "vectors_ang": [[-4.966, 8.601, 0.0], [9.932, 0.0, 0.0], [4.966, -0.956, -8.588]]}, "structure": {"method": "r²SCAN in VASP 6.6.1 (our patched build), on a k-mesh of 3×3×3, through Γ, with our own optimiser. PBEsol first relaxed 6 starts with no symmetry in a cell of 63 atoms: the dopant on its site, with its neighbours moved out or in, with a bond broken in either of two ways, and shaken. r²SCAN then relaxed the lowest few there, each with the symmetry that it nearly had, and the best once more with no symmetry and a bond stretched. That search was repeated in a cell of 28 atoms, where free electrons cost more, and its best form, if new, was tried too. A form with less symmetry is taken only if it's lower by about 0.03 eV. In r²SCAN, a dopant whose valence differs from the replaced atom's began with a moment, and unless one is given lost it, or was lower without it. A hybrid's own relaxation, which wasn't run, might trap a carrier that this leaves free.", "known_error": "The search can miss a lower form for a dopant with two or more spare electrons. ", "site": "Zn site, beside 4 O", "point_group": "m", "dopant's_move_ang": 0.03, "bonds_ang": ["O 1.986", "O 1.989", "O 1.989", "O 1.991"], "the_replaced_atom's_bonds_ang": ["O 1.969", "O 1.993", "O 1.993", "O 1.993"], "atoms_near_the_dopant_ang": ["Zr 0.000 0.000 0.000", "O 0.000 1.928 0.477", "O -1.668 -0.977 0.471", "O 1.668 -0.977 0.471", "O 0.000 0.000 -1.991", "O 0.000 -0.005 2.324", "Ga -1.673 -0.986 2.587", "Ga 1.673 -0.986 2.587", "Ga 0.000 1.931 2.614", "Zn -1.708 2.909 -0.052", "Zn 1.708 2.909 -0.052", "Zn 3.381 0.016 -0.025", "Zn -3.381 0.016 -0.025", "Zn 1.676 -2.957 -0.053", "Zn -1.676 -2.957 -0.053", "In -1.685 -0.981 -3.107", "In 1.685 -0.981 -3.107", "In 0.000 1.940 -3.158", "O 3.274 -0.008 -1.972", "O -3.274 -0.008 -1.972", "O -1.627 2.836 -2.002", "O 1.627 2.836 -2.002", "O 3.307 1.905 0.535", "O -3.307 1.905 0.535", "O 1.650 -2.860 -2.005", "O -1.650 -2.860 -2.005", "O 0.000 -3.829 0.521", "O 1.637 2.849 2.464", "O -1.637 2.849 2.464", "O -1.662 -2.860 2.436", "O 1.662 -2.860 2.436", "O 3.293 -0.025 2.458", "O -3.293 -0.025 2.458"], "notes": ["This cell's shape keeps only a mirror of the crystal's symmetry."]}, "lattice_strain": {"method": "r²SCAN in VASP 6.6.1 (our patched build): the doped cell's stress, less the undoped cell's and corrected for the plane waves' cutoff and the forces left on its atoms, over the host's stiffness. This is the strain that would free the cell, to first order, averaged over the dopant's orientations. It includes the free carriers' own effect. The bands below are at the undoped lattice, and the gap's further change is the undoped host's under this strain, in r²SCAN.", "known_error": "Against measured lattices, for 17 dopants in Si, Ge, diamond, GaAs, GaSb and two oxides, the median error in the strain over the dopants' density was 0.25 Å³, or 9%, with every sign right, which passed our check. In those oxides, Nb's in SrTiO₃ was 1% too large, and Sn's in In₂O₃ 37% too small. It has no layered host.", "mean_linear_strain_percent": 0.728, "by_axis_percent": {"across c": 0.526, "along c": 1.13}, "linear_strain_over_the_dopants'_density_ang3": 5.34, "gap's_further_change_eV": -0.094}, "bands": {"method": "Each method is a self-consistent run in VASP 6.6.1 (our patched build) on the structure above, with a Gaussian smearing of 0.08 eV and no spin–orbit coupling. Our own script unfolds its orbitals by projecting them on the host's Bloch states. A doped cell's band edge is where most of the weight of the host's edge state has gone, so the dopant's own states may lie in the gap beyond it. Where the dopant splits degenerate states, an edge or valley is the mean of those that fold onto one k-point of the cell. Changes are from the same cell with no dopant, and an edge's own shift is against the mean potential at the cores of the host's atoms beyond the dopant's neighbours. A share on an atom is that of the weight within all the atoms' spheres. Carriers count as free where over half of their orbital (or 35%, if that gives a whole number of them) lies on the host's few states nearest the edge, or nearly all on its nearest dozen, and the edge itself holds some. Two filled orbitals that share one such state evenly count as one. The plane waves reach 430 eV, with the PAW files Ga_d_GW, In_d_GW, O_GW, Zn_GW and Zr_sv. The undoped host's Fermi surface for that many carriers comes from fine k-meshes of its primitive cell, in the same method, at 0 K, and gives the rigid bands' values. The unfolded band's shift and slope at 2 pairs of k-points then give the values with the dopant, and those with the same carriers in a uniform background in its place. Those points lie away from the array's Bragg planes, on HSE06's surface for the nearest of 0.5, 1, 2 or 3 carriers in the cell. An ordered array also slows an orbital just by mixing in the host's states that it folds nearby, as a random alloy wouldn't. So the slope is divided by that which the same mixture of up to 14 of the nearest would have in the rigid bands. The Fermi level and the edges keep the array's repulsion between those states, except among nearly level ones, whose mean is taken. The optical mass is ne²/ε₀ωp², with ωp unscreened, so a measured plasma edge lies lower by about √ε∞. It has no enhancement by phonons. None of these functionals has the carriers' dynamical screening, which narrows a real doped crystal's gap, and only the hybrid has part of their exchange. The absorption edge is the lowest vertical transition that the carriers don't block, whether or not it's allowed, with no excitons or band tails. The band that holds no carriers is taken to shift as its edge does. The array folds host states near the conduction edge onto each other, and the dopant's self-consistent potential mixes them. The scattering potential is the root-mean-square matrix element between those that first become nearly level, about 1.51 eV from the edge and 0.73 Å⁻¹ apart, times the cell's volume. Where a second band is nearly level at the same wavevector, the mean includes the element with it too, which may be zero by symmetry. In the Born approximation the rate of scattering between them goes as its square. It isn't a mobility, and says nothing of scattering between other states. It's left out where the dopant mixes them strongly with further levels. Levels are from the doped cell's valence edge, and their ranges are over the k-points that were run. The dopant's own are the states with over a quarter of their weight on it, within the energies that were looked at.", "known_error": "The masses missed our check against measured plasma energies: for 10 pairs of host and dopant, HSE06's median error was 32%, and the meta-GGAs' 19 to 34%. In HSE06, Mo in In₂O₃ got no mass, and counts as a miss. P in Ge was within 1%, Sn in In₂O₃ about 10% too light, C in GaAs 45% too heavy, and Nb in SrTiO₃ 65% too light. Two labs' masses for Al in ZnO themselves differ by a factor of 1.8. The rise of the absorption edge, or of the Fermi level over the valence edge, missed our check: for 10 donors in oxides and GaN, HSE06's was always above the measured one, by a median of 0.24 eV, or 82%, and the meta-GGAs' by 0.23 to 0.29 eV. It had the right order in 39 of the 41 pairs of one lab's samples that differ by over 0.05 eV. The gap's narrowing by carriers missed our check: for Si in β-Ga₂O₃ and Zn in GaAs, HSE06 gave only about 12% of that inferred from measurements, and the meta-GGAs about 5%. In our tests on F in ZnO and Al in Si, a cutoff of 620 eV with finer grids moved the meta-GGAs' change of gap, Fermi level and mass by at most 1%. For Al in 54 atoms of Si, a finer k-mesh moved HSE06's by 3%, 1% and under 1%. The array's shape matters. For 147 dopants in two shapes of cell, scaled to one concentration, r²SCAN's change of gap differed by a median of 0.012 eV (28% of it), and for one in ten by over 0.04 eV, or more than its own size. Between two shapes of cell, for 120 donors and acceptors in r²SCAN, the dopant's effect on the Fermi level differed by a median of 0.006 eV (2% of its depth), and for one in ten by over 0.04 eV (9%). Its effect on the mass differed by under 4% of the mass for nine in ten. ", "HSE06, a screened hybrid": {"k_mesh": "2×2×2, shifted off Γ", "spin": "It was run without spin.", "outcome": "Each dopant gives 2 free electrons to the host's conduction band, or 2.7×10²¹ cm⁻³.", "undoped_gap_eV": 2.995, "gap_change_eV": -0.098, "conduction_edge": {"shift_eV": -0.291, "weight_kept_percent": 98, "on_the_dopant_percent": 0.7}, "valence_edge": {"shift_eV": -0.193, "weight_kept_percent": 57, "on_the_dopant_percent": 0.2, "split_between": [{"shift_eV": -0.634, "weight_percent": 8}, {"shift_eV": -0.193, "weight_percent": 56}]}, "free_electrons": {"with_the_dopant": {"fermi_level_above_the_conduction_edge_eV": 1.939, "fermi_level_above_the_valence_edge_eV": 4.835, "absorption_edge's_rise_eV": 1.843, "optical_mass_in_electron_masses": 0.598, "unscreened_plasma_energy_eV": 2.51}, "undoped_in_a_uniform_background": {"gap_change_eV": -0.2, "fermi_level_above_the_conduction_edge_eV": 2.001, "absorption_edge's_rise_eV": 1.803, "optical_mass_in_electron_masses": 0.591, "unscreened_plasma_energy_eV": 2.52}, "undoped_with_rigid_bands": {"fermi_level_above_the_conduction_edge_eV": 1.896, "absorption_edge's_rise_eV": 1.898, "optical_mass_in_electron_masses": 0.617, "optical_mass_by_axis": {"across c": 0.513}, "unscreened_plasma_energy_eV": 2.47, "states_at_the_fermi_level_per_eV_cm3": 3e+21}}, "band_at_the_fermi_surface": {"slope_over_the_undoped_band's": 1.03, "at_each_pair_of_k_points": [1.02, 1.04], "with_only_the_seven_nearest_put_down_to_the_array": 1.03, "with_the_array's_own_slowing": 1.02, "weight_kept_percent": 96, "on_the_dopant_percent": 1.0, "mostly_in_its_shell": "d", "on_the_replaced_atom_when_undoped_percent": 1.2}, "scattering_potential_for_electrons_eV_ang3": 9.0, "dopant's_own_levels": [{"shell": "d", "lies": "in the conduction band", "mean_eV": 6.23, "range_eV": [6.17, 6.37], "filled_percent": 0, "on_the_dopant_percent": 65}], "energies_looked_at_eV": [-1.2, 6.4]}, "r²SCAN, a meta-GGA": {"k_mesh": "5×5×5, through Γ", "spin": "It was run without spin.", "outcome": "Each dopant gives 2 free electrons to the host's conduction band, or 2.7×10²¹ cm⁻³.", "undoped_gap_eV": 1.749, "gap_change_eV": 0.149, "conduction_edge": {"shift_eV": -0.053, "weight_kept_percent": 98, "on_the_dopant_percent": 0.7}, "valence_edge": {"shift_eV": -0.202, "weight_kept_percent": 67, "on_the_dopant_percent": 0.3}, "free_electrons": {"with_the_dopant": {"fermi_level_above_the_conduction_edge_eV": 1.823, "fermi_level_above_the_valence_edge_eV": 3.72, "absorption_edge's_rise_eV": 1.974, "optical_mass_in_electron_masses": 0.637, "unscreened_plasma_energy_eV": 2.43}, "undoped_in_a_uniform_background": {"gap_change_eV": -0.001, "fermi_level_above_the_conduction_edge_eV": 1.888, "absorption_edge's_rise_eV": 1.889, "optical_mass_in_electron_masses": 0.63, "unscreened_plasma_energy_eV": 2.44}, "undoped_with_rigid_bands": {"fermi_level_above_the_conduction_edge_eV": 1.875, "absorption_edge's_rise_eV": 1.878, "optical_mass_in_electron_masses": 0.636, "optical_mass_by_axis": {"across c": 0.54}, "unscreened_plasma_energy_eV": 2.43, "states_at_the_fermi_level_per_eV_cm3": 3.1e+21}}, "band_at_the_fermi_surface": {"slope_over_the_undoped_band's": 1.0, "at_each_pair_of_k_points": [1.0, 1.0], "with_only_the_seven_nearest_put_down_to_the_array": 1.0, "with_the_array's_own_slowing": 0.99, "weight_kept_percent": 96, "on_the_dopant_percent": 0.9, "mostly_in_its_shell": "d", "on_the_replaced_atom_when_undoped_percent": 1.1}, "scattering_potential_for_electrons_eV_ang3": 6.0, "dopant's_own_levels": [{"shell": "d", "lies": "in the conduction band", "mean_eV": 4.9, "range_eV": [4.74, 5.08], "filled_percent": 0, "on_the_dopant_percent": 61}], "energies_looked_at_eV": [-1.1, 5.4]}, "TASK, a meta-GGA made for band gaps": {"k_mesh": "5×5×5, through Γ", "spin": "It was run without spin.", "outcome": "Each dopant gives 2 free electrons to the host's conduction band, or 2.7×10²¹ cm⁻³.", "undoped_gap_eV": 2.671, "gap_change_eV": 0.092, "conduction_edge": {"shift_eV": -0.126, "weight_kept_percent": 98, "on_the_dopant_percent": 0.7}, "valence_edge": {"shift_eV": -0.218, "weight_kept_percent": 68, "on_the_dopant_percent": 0.3}, "free_electrons": {"with_the_dopant": {"fermi_level_above_the_conduction_edge_eV": 1.756, "fermi_level_above_the_valence_edge_eV": 4.519, "absorption_edge's_rise_eV": 1.851, "optical_mass_in_electron_masses": 0.632, "unscreened_plasma_energy_eV": 2.44}, "undoped_in_a_uniform_background": {"gap_change_eV": -0.064, "fermi_level_above_the_conduction_edge_eV": 1.814, "absorption_edge's_rise_eV": 1.753, "optical_mass_in_electron_masses": 0.621, "unscreened_plasma_energy_eV": 2.46}, "undoped_with_rigid_bands": {"fermi_level_above_the_conduction_edge_eV": 1.793, "absorption_edge's_rise_eV": 1.796, "optical_mass_in_electron_masses": 0.636, "optical_mass_by_axis": {"across c": 0.53}, "unscreened_plasma_energy_eV": 2.43, "states_at_the_fermi_level_per_eV_cm3": 3.1e+21}}, "band_at_the_fermi_surface": {"slope_over_the_undoped_band's": 1.01, "at_each_pair_of_k_points": [1.01, 1.0], "with_only_the_seven_nearest_put_down_to_the_array": 1.0, "with_the_array's_own_slowing": 0.99, "weight_kept_percent": 96, "on_the_dopant_percent": 1.0, "mostly_in_its_shell": "d", "on_the_replaced_atom_when_undoped_percent": 1.1}, "scattering_potential_for_electrons_eV_ang3": 5.0, "dopant's_own_levels": [{"shell": "d", "lies": "in the conduction band", "mean_eV": 5.44, "range_eV": [5.33, 5.6], "filled_percent": 0, "on_the_dopant_percent": 67}], "energies_looked_at_eV": [-1.2, 6.3]}, "LAK, a meta-GGA made for gaps and bonding": {"k_mesh": "5×5×5, through Γ", "spin": "It was run without spin.", "outcome": "Each dopant gives 2 free electrons to the host's conduction band, or 2.7×10²¹ cm⁻³.", "undoped_gap_eV": 1.981, "gap_change_eV": 0.176, "conduction_edge": {"shift_eV": -0.029, "weight_kept_percent": 98, "on_the_dopant_percent": 0.7}, "valence_edge": {"shift_eV": -0.205, "weight_kept_percent": 68, "on_the_dopant_percent": 0.3}, "free_electrons": {"with_the_dopant": {"fermi_level_above_the_conduction_edge_eV": 1.793, "fermi_level_above_the_valence_edge_eV": 3.95, "absorption_edge's_rise_eV": 1.971, "optical_mass_in_electron_masses": 0.627, "unscreened_plasma_energy_eV": 2.45}, "undoped_in_a_uniform_background": {"gap_change_eV": 0.033, "fermi_level_above_the_conduction_edge_eV": 1.855, "absorption_edge's_rise_eV": 1.89, "optical_mass_in_electron_masses": 0.62, "unscreened_plasma_energy_eV": 2.46}, "undoped_with_rigid_bands": {"fermi_level_above_the_conduction_edge_eV": 1.848, "absorption_edge's_rise_eV": 1.85, "optical_mass_in_electron_masses": 0.624, "optical_mass_by_axis": {"across c": 0.535}, "unscreened_plasma_energy_eV": 2.45, "states_at_the_fermi_level_per_eV_cm3": 3.1e+21}}, "band_at_the_fermi_surface": {"slope_over_the_undoped_band's": 0.99, "at_each_pair_of_k_points": [0.99, 1.0], "with_only_the_seven_nearest_put_down_to_the_array": 0.99, "with_the_array's_own_slowing": 0.99, "weight_kept_percent": 96, "on_the_dopant_percent": 1.0, "mostly_in_its_shell": "d", "on_the_replaced_atom_when_undoped_percent": 1.2}, "scattering_potential_for_electrons_eV_ang3": 5.0, "dopant's_own_levels": [{"shell": "d", "lies": "in the conduction band", "mean_eV": 4.99, "range_eV": [4.81, 5.14], "filled_percent": 0, "on_the_dopant_percent": 63}], "energies_looked_at_eV": [-1.2, 5.7]}}, "run_times": ["PBEsol relaxation of a doped cell in VASP, 12 runs (28 to 63 atoms): 96 to 973 s each on 8 vCPUs (AMD EPYC).", "r²SCAN relaxation of a doped cell in VASP, 7 runs (63 atoms): 674 to 5,051 s each on 32 vCPUs (AMD EPYC, Intel Xeon).", "r²SCAN relaxation of a doped cell in VASP, 3 runs (28 atoms): 713 to 1,818 s each on 16 vCPUs (Intel Xeon).", "r²SCAN bands of the doped cell in VASP (63 atoms): 2,716 s on 32 vCPUs (AMD EPYC).", "r²SCAN stress of the doped cell in VASP (63 atoms): 5,314 s on 32 vCPUs (AMD EPYC).", "r²SCAN stress of the undoped cell in VASP (63 atoms): 3,792 s on 32 vCPUs (AMD EPYC).", "r²SCAN bands of the undoped cell in VASP (63 atoms): 1,882 s on 32 vCPUs (AMD EPYC).", "r²SCAN bands of the undoped cell with carriers in a uniform background in VASP (63 atoms): 2,279 s on 32 vCPUs (AMD EPYC).", "TASK bands of the doped cell in VASP (63 atoms): 3,056 s on 32 vCPUs (Intel Xeon).", "TASK bands of the undoped cell in VASP (63 atoms): 5,241 s on 32 vCPUs (AMD EPYC).", "TASK bands of the undoped cell with carriers in a uniform background in VASP (63 atoms): 2,999 s on 32 vCPUs (AMD EPYC).", "LAK bands of the doped cell in VASP (63 atoms): 1,568 s on 32 vCPUs (AMD EPYC).", "LAK bands of the undoped cell in VASP (63 atoms): 2,930 s on 32 vCPUs (AMD EPYC).", "LAK bands of the undoped cell with carriers in a uniform background in VASP (63 atoms): 2,734 s on 32 vCPUs (AMD EPYC).", "HSE06 bands of the doped cell in VASP (63 atoms): 10,144 s on 32 vCPUs (Intel Xeon).", "HSE06 bands of the undoped cell in VASP (63 atoms): 8,267 s on 32 vCPUs (AMD EPYC).", "HSE06 bands of the undoped cell with carriers in a uniform background in VASP (63 atoms): 8,188 s on 32 vCPUs (Intel Xeon)."]}